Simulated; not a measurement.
{"formula": "Sr4Al6O12Se", "space_group": "I-43m", "property": "electronic permittivity and Born charges", "method": {"name": "HSE06 perturbation theory, with the ions held, on the structure from r²SCAN", "program": "dft", "known_error": "In our tests of HSE06 on 19 crystals without moments, the electronic permittivity was typically 2% from the measured one, and at worst 35% too low."}, "notes": ["The indices and the reflectance, at normal incidence, hold well below the gap and above the vibrations, and the polarisability is by Clausius and Mossotti's relation.", "Tensors have x along a and y in the plane of a and b, and a Born tensor is that of the atom at its site's listed position, with a row for each direction of the field.", "The structure's stability wasn't tested in HSE06.", "The remaining notes are on the crystal's structure and ground state.", "The gap in r²SCAN is typically 20 to 30% too narrow, by our tests."], "structure": {"cell": {"a": 9.319}, "sites": [["Sr", "8c", 0.1921, 0.1921, 0.1921], ["Al", "12d", 0.25, 0.5, 0], ["O", "24g", 0.1537, 0.1537, 0.453], ["Se", "2a", 0, 0, 0]], "relaxed_in": "r²SCAN", "starting_structure": "a calculated one from the Materials Project"}, "values": {"electronic_permittivity": 2.67, "refractive_index": 1.63, "principal_refractive_indices": [1.635, 1.635, 1.635], "birefringence": 0.0, "reflectance_below_the_gap": 0.058, "electronic_polarisability_Å3_per_formula_unit": 34.6, "electronic_permittivity_tensor": [[2.67, 0, 0], [0, 2.67, 0], [0, 0, 2.67]], "born_charges_e": [{"site": "Sr", "mean": 2.28, "tensor": [[2.28, -0.03, -0.03], [-0.03, 2.28, -0.03], [-0.03, -0.03, 2.28]]}, {"site": "Al", "mean": 2.5, "tensor": [[2.33, 0, 0], [0, 2.59, -0.02], [0, 0.02, 2.59]]}, {"site": "O", "mean": -1.86, "tensor": [[-1.85, 0.49, 0], [0.49, -1.85, 0], [0.01, 0.01, -1.86]]}, {"site": "Se", "mean": -1.88}]}, "ground_state": {"method": "r²SCAN", "program": "dft", "energy_above_hull_meV_per_atom": 2, "magnetic_order": "none"}, "run_times": {"this_property": ["HSE06 single point (23 atoms, 2×2×2 k-mesh): 8 s on 16 vCPUs (AMD EPYC).", "HSE06 DFPT permittivity and Born charges with their ground state (23 atoms, 2×2×2 k-mesh, further k-points of its own for the field's response): 35 s on 16 vCPUs (AMD EPYC).", "Together these used 11 vCPU-minutes."]}}